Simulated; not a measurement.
{"formula": "La3Ni2Ag4", "space_group": "C2/m", "property": "plasma frequency and Fermi velocity", "method": {"name": "r²SCAN", "program": "The DFT code and BoltzTraP2 26.3.1", "known_error": "In our tests on 28 metals, its plasma frequencies missed the measured ones by 13% in the median and were mostly too high, most of all in the magnets Fe and FeSn, at 1.7 and 2.6 times the measured."}, "notes": ["BoltzTraP2 interpolated the bands from 5911 irreducible k-points. The sums over the Fermi surface are at 300 K, without spin–orbit coupling. The plasma frequency is Drude's, unscreened. All electrons are taken to have one mean free path λ, which isn't calculated. Correlations that make electrons heavier are left out."], "structure": {"cell": {"a": 11.583, "b": 4.248, "c": 9.214, "beta": 115.23}, "sites": [["La", "2a", 0, 0, 0], ["La", "4i", 0.3119, 0, 0.365], ["Ni", "4i", 0.3887, 0, 0.7314], ["Ag", "4i", 0.0192, 0, 0.3547], ["Ag", "4i", 0.2679, 0, 0.9184]], "relaxed_in": "r²SCAN", "starting_structure": "a calculated one from the Alexandria database"}, "values": {"plasma_frequency_eV": 3.29, "rms_fermi_velocity_1e5_m_per_s": 3.82, "resistivity_times_mean_free_path_1e-16_ohm_m2": 18.6, "lowest_plasma_frequency_eV": 3.05, "highest_plasma_frequency_eV": 3.66, "resistivity_times_mean_free_path_along_best_axis_1e-16_ohm_m2": 15.3, "resistivity_times_mean_free_path_along_worst_axis_1e-16_ohm_m2": 22.1}, "ground_state": {"method": "r²SCAN", "program": "dft", "energy_above_hull_meV_per_atom": 70, "magnetic_order": "none"}, "notes_on_the_results": {"notes": ["The plasma frequency is 3.66 eV along b, 3.12 at 2° from [10−1] and 3.05 at 12° from [101], with a root mean square of 3.29. On their own k-mesh, these sums have 0.65 states per eV and atom at the Fermi level.", "The resistivity times λ is 15.3 × 10⁻¹⁶ Ω m² along b, 19.7 at 4° from [10−1] and 22.1 at 10° from [101], with a harmonic mean of 18.6."]}, "run_times": {"this_property": ["r²SCAN single point with band energies, 14 runs (9 atoms, 240 k-points): from 11 s (bands at 125 k-points) to 51 s (bands at 1,047 k-points) on 16 vCPUs, summing to 6.7 min.", "BoltzTraP2, band interpolation and Boltzmann transport, 4 runs (9 atoms, 6 bands): from 4 s (125 irreducible k-points) to 29 s (2,093 irreducible k-points) on 4 vCPUs (AMD EPYC), summing to 44 s.", "BoltzTraP2, band interpolation and Boltzmann transport (9 atoms, 6 bands, 5,911 irreducible k-points): 85 s on 32 vCPUs (Intel Xeon).", "Together these used 2.6 vCPU-hours."]}}